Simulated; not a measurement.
{"material": "amorphous Zn₇₉Ga₁₂In₉ oxide", "family": "amorphous oxide semiconductors", "design": {"base": "Zn", "second": "In", "second_percent": 9, "third": "Ga", "third_percent": 12, "fourth": null, "fourth_percent": 0}, "nominal_atomic_percent": {"Ga": 5.7, "In": 4.28, "O": 52.49, "Zn": 37.53}, "method": "One cell of this glass, which learned potentials quenched from the melt and DFT then relaxed. One cell's values scatter about the glass's. Springs kept the hot anions from pairing. So fast a quench leaves more disorder than a real glass has, and the composition may really crystallise or unmix. VASP then calculated the cells in r²SCAN+rVV10 at one k-point, without spin. A cell counts as relaxed if no force is over 0.15 eV/Å. A learned potential proposes how the ions follow a strain or a field, and directions in which it slides are pinned. That can leave one cell's modulus a fifth too high. The moduli are Voigt's averages, an upper bound. Neighbours are counted within 1.32 times the cation's usual distance to its three nearest anions, and their means are over the cations. The mean bond length averages each kind of bond's median. The formation energy is from the elements' crystals and molecules, whose runs had their own cutoff and k-meshes, with no correction. The electrons' responses are plain r²SCAN's. ε∞ is from our DFT code, by perturbation theory on a 3×3×3 mesh, with the cells as VASP had relaxed them. The ions' part of κ is VASP's, with Born charges from a finite field at one k-point. The spectrum is VASP's, of independent electrons on a 3×3×3 mesh, with the empty bands raised by HSE06's shift. Tauc's line is fitted where α is 30,000 to 200,000 per cm, and no gap is given where it ends well below the cells' lowest transitions. The index is at 633 nm, from our DFT code's ε∞, with that spectrum's dispersion.", "check_against_measurements": {"summary": "Against measurements on dense films and bulk glasses of oxides and oxynitrides, this method's mean error, and its root-mean-square error in a change, were: density 1% low and 5% (45 cases); Young's modulus 18% low and 21% (29 cases); index 1% high and 3% (34 cases); dielectric constant κ 3% low and 37% (76 cases); Tauc gap 13% low and 23% (31 cases, and 1 with no value). Over amorphous materials of all sorts, they were 1% high and 2% for 50 bond lengths, and 1% high and 13% for 53 coordination numbers. No formation energy or thermal conductivity was compared. Those cases had ε∞ from VASP's finite field at one k-point, so the index and κ with our DFT code's ε∞ haven't been compared with measurements.", "properties": {"density": {"bar": "met", "least_change_taken_as_resolved": "12%"}, "Young's modulus": {"bar": "missed, with an error in a change of 21% (23% among films), against a bar of 11% and 64% for predicting no change", "least_change_taken_as_resolved": "26%"}, "refractive index": {"bar": "missed, with an error in a change of 4.1% among films, against a bar of 3.5% and 19% for predicting no change", "least_change_taken_as_resolved": "7%"}, "dielectric constant κ": {"bar": "missed, with an error in a change of 37% (45% among films), against a bar of 15% and 90% for predicting no change", "least_change_taken_as_resolved": "57%"}, "mean bond length": {"bar": "missed, with an error in a change of 2.7% among films, against a bar of 2% and 22% for predicting no change", "least_change_taken_as_resolved": "4%"}, "mean coordination number": {"bar": "missed, with an error in a change of 13% (15% among films), against a bar of 10% and 69% for predicting no change", "least_change_taken_as_resolved": "17%"}}}, "atoms_in_the_cell": {"Ga": 5, "In": 5, "O": 52, "Zn": 37}, "density_g_per_cm3": 5.703, "youngs_modulus_gpa": 90.856, "mean_coordination": 4.213, "mean_bond_length_angstrom": 1.995, "formation_energy_ev_per_atom": -1.625, "static_dielectric_constant": 13.592, "refractive_index": 2.129, "bulk_modulus_gpa": 115.308, "shear_modulus_gpa": 33.191, "electronic_dielectric_constant": 4.241, "hse06_gap_between_levels_at_gamma_ev": 2.292, "failures": [], "structure_from_the_learned_potential": {"cubic_cell_side_angstrom": 10.705, "positions_angstrom": {"Ga": [[7.355, 7.241, 0.818], [6.746, 1.35, 9.086], [8.523, 4.525, 1.533], [2.59, 7.805, 0.04], [1.762, 10.282, 9.036]], "In": [[10.161, 1.571, 10.619], [0.182, 7.267, 8.57], [5.074, 10.215, 4.035], [1.422, 2.542, 7.635], [5.141, 6.325, 5.023]], "O": [[9.032, 0.435, 1.269], [1.289, 8.654, 4.891], [1.072, 6.124, 7.08], [8.023, 0.135, 8.535], [8.415, 1.98, 6.218], [0.771, 7.565, 10.574], [8.975, 9.399, 4.444], [1.377, 2.507, 3.758], [8.45, 4.87, 7.257], [2.631, 0.947, 8.245], [9.681, 5.945, 1.909], [5.517, 1.94, 7.827], [9.283, 1.272, 3.804], [10.283, 2.454, 8.747], [0.12, 10.379, 9.829], [4.735, 3.056, 0.762], [2.93, 9.638, 10.423], [3.401, 0.234, 5.377], [1.562, 1.834, 0.604], [0.358, 0.805, 6.492], [6.469, 0.269, 2.538], [7.635, 2.819, 9.788], [6.768, 7.777, 8.416], [10.106, 5.514, 9.456], [3.55, 0.006, 2.491], [7.361, 5.455, 0.401], [6.299, 10.461, 5.666], [9.356, 8.129, 7.481], [1.682, 5.683, 4.066], [6.972, 7.556, 2.58], [8.446, 8.606, 0.169], [1.843, 4.634, 1.17], [2.982, 7.485, 1.777], [5.953, 0.366, 10.518], [4.301, 8.252, 3.984], [3.67, 6.615, 6.498], [7.339, 3.514, 2.493], [0.801, 9.628, 2.111], [9.562, 6.611, 4.996], [4.675, 5.536, 3.084], [5.896, 4.438, 5.685], [4.666, 2.273, 3.539], [4.708, 9.566, 7.989], [1.635, 8.918, 7.77], [9.873, 3.326, 1.105], [6.766, 7.423, 5.682], [3.179, 3.328, 6.314], [3.354, 6.984, 9.287], [5.416, 4.895, 8.882], [5.582, 7.883, 0.281], [2.624, 3.811, 8.904], [0.348, 3.606, 6.095]], "Zn": [[10.583, 6.057, 3.513], [4.449, 3.555, 7.957], [10.132, 8.451, 5.683], [7.369, 10.17, 0.948], [7.992, 7.716, 4.165], [4.725, 3.052, 5.217], [3.457, 8.182, 7.638], [6.24, 8.971, 6.875], [1.697, 10.204, 6.072], [1.989, 6.981, 5.546], [5.43, 3.833, 2.545], [6.161, 3.971, 10.374], [0.281, 5.548, 0.415], [8.247, 8.992, 8.912], [7.395, 3.519, 6.333], [9.018, 4.019, 8.966], [10.126, 5.249, 6.349], [2.832, 5.618, 2.458], [7.969, 1.719, 2.479], [10.36, 9.086, 0.564], [10.007, 10.37, 3.049], [8.014, 0.38, 5.111], [1.913, 3.977, 4.98], [5.401, 6.702, 9.357], [4.288, 0.606, 7.125], [0.87, 3.095, 2.037], [2.896, 1.389, 3.825], [10.332, 2.109, 5.119], [2.714, 5.524, 8.044], [2.382, 8.797, 3.201], [2.109, 0.107, 1.187], [7.767, 6.624, 7.216], [5.027, 1.236, 1.53], [4.935, 9.529, 9.941], [9.444, 1.03, 7.604], [4.992, 7.483, 2.252], [2.887, 3.303, 0.05]]}}, "structure_relaxed_by_dft": {"cubic_cell_side_angstrom": 10.671, "positions_angstrom": {"Ga": [[7.352, 7.199, 0.839], [6.733, 1.344, 9.038], [8.491, 4.509, 1.539], [2.582, 7.789, 0.049], [1.763, 10.266, 8.995]], "In": [[10.115, 1.578, 10.578], [0.179, 7.268, 8.547], [5.065, 10.172, 4.03], [1.429, 2.541, 7.592], [5.122, 6.3, 5.017]], "O": [[9.0, 0.439, 1.252], [1.278, 8.635, 4.869], [1.049, 6.12, 7.057], [7.984, 0.111, 8.465], [8.403, 1.975, 6.209], [0.761, 7.55, 10.55], [8.939, 9.378, 4.438], [1.377, 2.502, 3.746], [8.391, 4.835, 7.244], [2.657, 0.976, 8.244], [9.617, 5.97, 1.894], [5.556, 1.983, 7.74], [9.264, 1.293, 3.782], [10.267, 2.453, 8.711], [0.106, 10.352, 9.779], [4.711, 3.037, 0.75], [2.929, 9.618, 10.384], [3.407, 0.235, 5.353], [1.55, 1.83, 0.598], [0.38, 0.818, 6.463], [6.449, 0.224, 2.529], [7.642, 2.78, 9.795], [6.733, 7.759, 8.422], [10.039, 5.533, 9.428], [3.53, 10.626, 2.49], [7.326, 5.415, 0.387], [6.274, 10.452, 5.661], [9.311, 8.107, 7.459], [1.682, 5.678, 4.034], [6.948, 7.481, 2.604], [8.43, 8.574, 0.19], [1.841, 4.624, 1.147], [2.983, 7.463, 1.784], [5.932, 0.365, 10.472], [4.304, 8.207, 4.012], [3.647, 6.575, 6.487], [7.31, 3.491, 2.505], [0.795, 9.604, 2.114], [9.533, 6.592, 4.978], [4.662, 5.502, 3.087], [5.838, 4.414, 5.694], [4.658, 2.219, 3.493], [4.691, 9.551, 7.95], [1.629, 8.888, 7.739], [9.859, 3.343, 1.084], [6.738, 7.392, 5.695], [3.173, 3.272, 6.27], [3.351, 6.96, 9.266], [5.429, 4.881, 8.83], [5.577, 7.871, 0.309], [2.62, 3.811, 8.854], [0.356, 3.622, 6.068]], "Zn": [[10.559, 6.074, 3.483], [4.442, 3.587, 7.872], [10.098, 8.436, 5.676], [7.343, 10.124, 0.939], [7.965, 7.678, 4.181], [4.73, 2.998, 5.169], [3.456, 8.158, 7.602], [6.244, 8.957, 6.864], [1.707, 10.174, 6.036], [1.972, 6.96, 5.523], [5.404, 3.813, 2.525], [6.137, 3.941, 10.33], [0.272, 5.531, 0.412], [8.226, 8.956, 8.907], [7.305, 3.459, 6.389], [8.989, 4.01, 8.945], [10.063, 5.238, 6.347], [2.84, 5.589, 2.434], [7.926, 1.694, 2.472], [10.323, 9.067, 0.579], [9.979, 10.348, 3.053], [8.0, 0.384, 5.111], [1.919, 3.985, 4.953], [5.375, 6.675, 9.352], [4.298, 0.631, 7.09], [0.872, 3.092, 2.033], [2.87, 1.363, 3.793], [10.274, 2.146, 5.106], [2.683, 5.523, 8.021], [2.378, 8.773, 3.192], [2.103, 0.106, 1.172], [7.718, 6.586, 7.232], [5.008, 1.212, 1.509], [4.93, 9.482, 9.898], [9.437, 1.003, 7.584], [4.98, 7.474, 2.258], [2.874, 3.282, 0.023]]}}, "run_times": ["r²SCAN response to a field in our DFT code, 4 runs (99 to 101 atoms): 26 to 33 s each on one H100."]}